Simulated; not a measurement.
{"formula": "Pb3Bi2S6", "space_group": "Cmcm", "property": "relaxed structure and ground state", "method": {"name": "r²SCAN+rVV10", "program": "dft", "spin_orbit_shift_from": {"band gap": "r²SCAN+rVV10+SOC", "formation energy": "r²SCAN+rVV10+SOC"}, "in_general": "The crystal is relaxed with density functional theory in a plane-wave PAW code, using r²SCAN+rVV10, with spin. That is r²SCAN, a meta-GGA functional, with the nonlocal rVV10 term for dispersion forces. DFT starts from a learned potential's guess (PET-MAD or PET-OMat) where that lies near the starting structure, and from the starting structure too where the guess goes far. A few collinear magnetic orders are tried wherever a moment survives, and the relaxation keeps the starting symmetry unless such an order lowers it. All this is at 0 K, for perfectly ordered crystals, without zero-point energy, spin–orbit coupling or a Hubbard U.", "caveats": ["The real crystal has Pb and Bi mixed almost equally on two sites. This is an ordered model of it, with Bi on the one that it seems to prefer."]}, "structure": {"cell": {"a": 4.088, "b": 13.392, "c": 20.708}, "sites": [["Pb", "4c", 0, 0.1831, 0.25], ["Bi", "8f", 0, 0.084, 0.6332], ["Pb", "8f", 0, 0.3567, 0.5468], ["S", "4a", 0, 0, 0], ["S", "4c", 0, 0.8298, 0.25], ["S", "8f", 0, 0.2736, 0.1051], ["S", "8f", 0, 0.4505, 0.6644]], "relaxed_in": "r²SCAN+rVV10", "starting_structure": "a guess, made by exchanging Pb and Bi on two sites of an entry of the Crystallography Open Database", "before_relaxation": {"space_group": "Cmcm", "cell": {"a": 4.09, "b": 13.58, "c": 20.51}, "sites": [["Pb", "4c", 0, 0.1632, 0.25], ["Bi", "8f", 0, 0.082, 0.6428], ["Pb", "8f", 0, 0.3622, 0.5441], ["S", "4a", 0, 0, 0], ["S", "4c", 0, 0.81, 0.25], ["S", "8f", 0, 0.275, 0.087], ["S", "8f", 0, 0.457, 0.673]]}}, "values": {"volume_Å3_per_atom": 25.76, "density_g_per_cm3": 7.22, "formation_energy_eV_per_atom": -0.564, "cohesive_energy_eV_per_atom": 3.55, "band_gap_eV": 0.92, "least_direct_gap_eV": 0.92, "formation_energy_with_spin_orbit_eV_per_atom": -0.44, "band_gap_with_spin_orbit_eV": 0.24, "magnetic_order": "none"}, "notes_on_the_results": {"notes": ["Relaxed Pb₃Bi₂S₆: space group Cmcm, 22 atoms in the primitive cell, 25.76 Å³ per atom, 7.22 g/cm³", "Neighbours: Pb1 has 8 S (2 at 2.83 and 6 at 3.24 Å, the nearest two 92° apart). Bi has 6 S at 2.68 to 2.98 Å [BiS₆ octahedron, uneven bonds, angles 84 to 94°]. Pb2 has 6 S (5 at 2.74 to 2.97 and 1 at 3.34 Å). S1 has 4 Pb at 2.97 Å and 2 Bi at 2.98 Å. S2 has 2 Bi at 2.68 Å and 2 Pb at 2.83 Å. S3 has 2 Bi at 2.86 Å and 4 Pb (2 at 2.95, 1 at 3.24 and 1 at 3.34 Å). S4 has 3 Pb (1 at 2.74 and 2 at 3.24 Å) and 2 Bi at 2.79 Å.", "DFT ends in this structure both from the starting structure and from a learned potential's guess.", "Formation energy: −0.564 eV per atom, from fcc Pb (space group Fm-3m), rhombohedral Bi (space group R-3m) and orthorhombic S₈ (space group Fddd).", "Magnetism: no moments survive from a start with parallel spins.", "Band gap (r²SCAN+rVV10): 0.92 eV, direct, at the zone-boundary point k = (0, 1, 0). Here k is in the reciprocal axes of the conventional cell.", "Band gap in r²SCAN+rVV10, with spin–orbit coupling: 0.24 eV, against 0.92 eV without it. With it the gap is direct, or nearly so. The gaps alone don't show whether the coupling has inverted the bands.", "In r²SCAN+rVV10 the coupling raises the formation energy by 0.124 eV per atom, to −0.440."]}, "run_times": {"this_calculation": ["The learned potential PET-MAD, first guess at the structure, which DFT may not use (22 atoms): 9 s on 4 vCPUs (Intel Xeon).", "r²SCAN+rVV10 single point, 3 runs (22 atoms): from 8 s (24 k-points, spin-polarised) to 17 s (96 k-points) on 16 vCPUs (AMD EPYC), summing to 35 s.", "r²SCAN+rVV10 single point (22 atoms, 24 k-points): 12 s on 4 vCPUs (AMD EPYC).", "r²SCAN+rVV10 relaxation, 3 runs (22 atoms): from 10 s (24 k-points, 6 steps) to 42 s (40 k-points, 10 steps) on 16 vCPUs (AMD EPYC), summing to 67 s.", "r²SCAN+rVV10 single point with band energies, 2 runs (22 atoms, 48 k-points): 9 s (bands at 13 k-points) and 19 s (bands at 62 k-points) on 16 vCPUs (AMD EPYC).", "r²SCAN+rVV10+SOC single point with band energies, 2 runs (22 atoms, 24 k-points): 16 s (with a search for the band edges over many further k-points) and 40 s (bands at 10 k-points) on 16 vCPUs.", "Together these used 51 vCPU-minutes."]}}